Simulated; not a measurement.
{"formula": "GaAl3O6", "space_group": "P-1", "property": "Seebeck coefficient against doping and temperature", "of": {"carriers": "holes"}, "method": {"name": "Boltzmann equation at a constant relaxation time, on r²SCAN's bands with spin–orbit coupling", "program": "The DFT code and BoltzTraP2 26.3.1"}, "notes": ["BoltzTraP2 interpolated the bands from 320 k-points that symmetry leaves distinct, and misses further points near the edges by about 1 meV.", "Each mass is that of one parabolic band with as many holes and the same conductivity or Seebeck coefficient.", "The values without an axis are for grains of all orientations side by side. In so low a symmetry the axes are the conductivity's principal ones, which are found anew at each doping and temperature.", "While one sign of carrier conducts, the coefficient depends on how the relaxation time changes with energy, and not on its length. The second set of values has scattering in proportion to the density of states, which in doped crystals missed measurements by more, nearly always falling short, and sometimes had the wrong sign.", "Doping only moves the Fermi level in the static crystal's bands, which is crude at 10²¹ per cm³. Phonon drag and polarons are left out, and whether the crystal can be so doped or so heated isn't calculated.", "The remaining notes are on the crystal's structure and ground state.", "The gap in r²SCAN is typically 20 to 30% too narrow, by our tests."], "caution": "Some of these results are doubtful; see the notes after them.", "structure": {"cell": {"a": 5.67, "b": 5.864, "c": 6.13, "alpha": 76.17, "beta": 76.28, "gamma": 89.99}, "sites": [["Ga", "2i", 0.2041, 0.2051, 0.181], ["Al", "2i", 0.2035, 0.7043, 0.1822], ["Al", "2i", 0.3173, 0.0799, 0.6822], ["Al", "2i", 0.3179, 0.579, 0.6813], ["O", "2i", 0.1093, 0.3299, 0.6803], ["O", "2i", 0.1165, 0.8329, 0.6678], ["O", "2i", 0.2577, 0.5078, 0.003], ["O", "2i", 0.2586, 0.9907, 0.0034], ["O", "2i", 0.433, 0.6613, 0.3453], ["O", "2i", 0.4389, 0.1643, 0.3518]], "relaxed_in": "r²SCAN", "starting_structure": "an ordered model of a disordered alloy, made by putting other elements into a structure from the Materials Project or the Crystallography Open Database and relaxing it with the learned potential PET-OMat"}, "values": {"net_doping_per_cm3": [1e+18, 1e+19, 1e+20, 1e+21], "seebeck_coefficient_microvolt_per_K": {"300 K": [673, 475, 279, 108], "600 K": [756, 558, 360, 171], "900 K": [799, 601, 403, 208]}, "seebeck_coefficient_with_scattering_by_density_of_states_microvolt_per_K": {"300 K": [631, 433, 239, 70], "600 K": [704, 506, 308, 118], "900 K": [749, 551, 353, 160]}, "seebeck_coefficient_by_axis_microvolt_per_K": {"best conducting": {"300 K": [684, 485, 290, 120], "600 K": [771, 573, 375, 184], "900 K": [808, 610, 411, 214]}, "second": {"300 K": [650, 452, 257, 85], "600 K": [729, 531, 334, 147], "900 K": [782, 583, 386, 196]}, "third": {"300 K": [692, 494, 296, 113], "600 K": [758, 560, 362, 165], "900 K": [800, 602, 404, 209]}}, "conductivity_over_relaxation_time_1e18_per_ohm_m_s": {"300 K": [0.0083, 0.083, 0.84, 8.5], "600 K": [0.0079, 0.079, 0.79, 7.5], "900 K": [0.0067, 0.067, 0.67, 6.3]}, "conductivity_over_relaxation_time_by_axis_1e18_per_ohm_m_s": {"best conducting": {"300 K": [0.011, 0.11, 1.2, 13], "600 K": [0.012, 0.12, 1.2, 12], "900 K": [0.011, 0.11, 1.1, 11]}, "second": {"300 K": [0.0092, 0.092, 0.9, 7.5], "600 K": [0.0071, 0.071, 0.7, 6.0], "900 K": [0.0054, 0.054, 0.54, 4.8]}, "third": {"300 K": [0.0043, 0.044, 0.45, 5.2], "600 K": [0.0045, 0.045, 0.45, 4.4], "900 K": [0.0039, 0.038, 0.38, 3.6]}}, "fermi_level_below_the_valence_band_top_eV": {"300 K": [-0.14, -0.08, -0.02, 0.08], "600 K": [-0.33, -0.21, -0.09, 0.05], "900 K": [-0.55, -0.37, -0.19, 0.01]}, "conductivity_mass_in_electron_masses": {"300 K": [3.4, 3.4, 3.4, 3.3], "600 K": [3.6, 3.6, 3.6, 3.7], "900 K": [4.2, 4.2, 4.2, 4.5]}, "seebeck_mass_in_electron_masses": {"300 K": [4.0, 4.0, 4.0, 3.9], "600 K": [3.8, 3.8, 3.8, 3.7], "900 K": [3.6, 3.6, 3.6, 3.4]}, "highest_power_factor_over_relaxation_time_1e10_W_per_m_K2_s": {"300 K": 10, "600 K": 22, "900 K": 27}, "doping_at_that_power_factor_per_cm3": {"300 K": 7e+20, "600 K": 1e+21, "900 K": 1e+21}, "seebeck_coefficient_at_that_power_factor_microvolt_per_K": {"300 K": 127, "600 K": 171, "900 K": 208}, "gap_of_these_bands_eV": 4.65}, "ground_state": {"method": "r²SCAN", "program": "dft", "energy_above_hull_meV_per_atom": 12, "magnetic_order": "none"}, "notes_on_the_results": {"notes": ["The bands have a gap of 4.65 eV, against a gap of 4.65 eV without spin–orbit coupling.", "Within 0.3 eV of their top, the valence bands have maxima at the zone-boundary point k = (0.5, 0, 0.5) (one valley), at Γ (one valley, 0.17 eV lower), at the zone-boundary point k = (0, 0.5, 0) (one valley, 0.27 eV lower) and at a point near k = (0.38, 0.5, 0.56) (2 valleys, 0.27 eV lower). Here k is in the reciprocal axes of the conventional cell. Valleys with a barrier of under 15 meV between them count as one.", "The highest power factor is sought among the dopings of 10¹⁷ to 10²¹ per cm³ that give the coefficient the carriers' own sign, and leave the Fermi level within 0.5 eV of the gap. At 600 and 900 K it is still rising at one of those limits."], "on_the_method": {"known_error": "In our only tests with gaps over 1 eV in r²SCAN, on three oxides and TiCoSb, whose gaps reach 2.2 eV, it fell short of all 14 measured coefficients, typically by a third."}}, "run_times": {"this_property": ["r²SCAN+SOC single point with band energies, 3 runs (20 atoms, 48 k-points): from 17 s (bands at 71 k-points) to 35 s (bands at 188 k-points) on 16 vCPUs (AMD EPYC), summing to 75 s.", "BoltzTraP2, band interpolation and Boltzmann transport (20 atoms, 8 bands, 320 irreducible k-points): 9 s on 4 vCPUs (AMD EPYC).", "BoltzTraP2, band interpolation and search for valleys (20 atoms, 8 bands, 320 irreducible k-points): 5 s on 4 vCPUs (AMD EPYC).", "Together these used 21 vCPU-minutes."]}}